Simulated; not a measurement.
{"formula": "MgHfCoNi", "space_group": "F-43m", "property": "relaxed structure and formation energy", "method": {"name": "r²SCAN", "program": "dft", "known_error": "On magnetic metals in our tests, it missed measured formation enthalpies by 0.08 eV per atom and volumes by 2% on average. Its competing phases and elements may have used any of our builds. Put on one zero, their energies agreed within 0.13 meV per atom in nine of ten, but about one magnetic run in fifty ended in another state."}, "notes": ["A learned potential took the relaxation's first steps, and DFT finished it. No distortion of lower symmetry was looked for, except any that an order of spins or orbitals brings, so the crystal may be unstable against one.", "The values with spin–orbit coupling rest on a further run, with no atom moved and the spins started along c. All the others leave it out.", "The hull is built from a list of measured and predicted phases of these elements, in the same method. Most of those were relaxed by a learned potential and then loosely by DFT, which in a few left the potential's cell as it was.", "In our tests the cohesive energies of 22 transition metals missed by 0.4 eV per atom on average, and a compound carries its elements' errors in proportion.", "The states at the Fermi level are averaged over about 0.1 eV.", "Our list of phases has no other structure of this formula, so none was compared.", "r²SCAN puts the magnetic metals Cr, Fe and Co too low in energy beside many of their compounds, so one that has been made can seem unstable, most of all where that element is among its competing phases. In our tests, the formation energies of CoSb, Co₂P, Zr₂Co, HfCo₂, FeGe, FeSi and Cr₃Si lay about 0.1 to 0.2 eV per atom above measured ones, but those of Pt's alloys with Cr or Fe (CrPt₃, FePt, FePt₃ and Fe₃Pt) lay about as far below.", "r²SCAN can give a metal moments that are too large, or that the real one lacks, and can choose the wrong order."], "structure": {"cell": {"a": 6.176}, "sites": [["Mg", "4a", 0, 0, 0], ["Hf", "4b", 0.5, 0.5, 0.5], ["Co", "4c", 0.25, 0.25, 0.25], ["Ni", "4d", 0.75, 0.75, 0.75]], "relaxed_in": "r²SCAN", "before_relaxation": {"source": "a calculated one from the Alexandria database", "space_group": "F-43m", "cell": {"a": 6.178}, "sites": [["Mg", "4a", 0, 0, 0], ["Hf", "4b", 0.5, 0.5, 0.5], ["Co", "4c", 0.25, 0.25, 0.25], ["Ni", "4d", 0.75, 0.75, 0.75]]}}, "values": {"formation_energy_eV_per_atom": -0.252, "energy_above_hull_meV_per_atom": 57, "cohesive_energy_eV_per_atom": 4.62, "band_gap_eV": 0.0, "states_at_fermi_level_per_eV_per_atom": 0.4, "unenhanced_sommerfeld_coefficient_mJ_per_K2_per_mol_of_atoms": 0.94, "density_g_per_cm3": 9.03, "volume_Å3_per_atom": 14.73, "magnetic_order": "antiferromagnetic", "kind_of_order_is_decided_in_this_method": true, "net_moment_μB_per_formula_unit": 0.0, "formation_energy_with_spin_orbit_eV_per_atom": -0.257, "band_gap_with_spin_orbit_eV": 0.0, "states_at_fermi_level_with_spin_orbit_per_eV_per_atom": 0.4, "dimensions_of_bonding": 3, "is_polar": false, "nearest_neighbours_Å": {"Hf–Co": 2.67, "Mg–Co": 2.67, "Mg–Ni": 2.67}, "neighbours": {"Mg": "4 Co at 2.67 Å, 4 Ni at 2.67 Å and 6 Hf at 3.09 Å", "Hf": "4 Co at 2.67 Å, 4 Ni at 2.67 Å and 6 Mg at 3.09 Å", "Co": "4 Hf at 2.67 Å, 4 Mg at 2.67 Å and 6 Ni at 3.09 Å", "Ni": "4 Mg at 2.67 Å, 4 Hf at 2.67 Å and 6 Co at 3.09 Å"}, "lowest_mixture_of_other_formulas": [{"formula": "HfNi3", "space_group": "R-3m", "share_of_atoms": 0.333, "formation_energy_eV_per_atom": -0.498, "structure_is_from": "the Materials Project"}, {"formula": "HfCo", "space_group": "Pm-3m", "share_of_atoms": 0.275, "formation_energy_eV_per_atom": -0.412, "structure_is_from": "the Materials Project"}, {"formula": "Mg", "share_of_atoms": 0.25}, {"formula": "Hf6Co23", "space_group": "Fm-3m", "share_of_atoms": 0.142, "formation_energy_eV_per_atom": -0.211, "structure_is_from": "the Materials Project"}], "energy_above_that_mixture_meV_per_atom": 57}, "notes_on_the_results": {"notes": ["The formation energy is relative to hcp Mg, hcp Hf, ferromagnetic fcc Co (lower in r²SCAN than its usual form) and ferromagnetic fcc Ni."]}, "run_times": {"relaxation_and_ground_state": ["The learned potential PET-OMat, first guess at the structure, which DFT may not use (4 atoms): 10 s on 4 vCPUs (AMD EPYC).", "r²SCAN single point, 8 runs: from 4 s (4 atoms, 9×9×9 k-mesh, light settings) to 67 s (8 atoms, 720 k-points, spin-polarised) on 4 vCPUs (AMD EPYC), summing to 2.3 min.", "r²SCAN single point (16 atoms, 256 k-points, spin-polarised, light settings): 15 s on 16 vCPUs (AMD EPYC).", "r²SCAN relaxation (4 atoms, 9×9×9 k-mesh, spin-polarised, 5 steps): 24 s on 4 vCPUs (AMD EPYC).", "r²SCAN relaxation (4 atoms, 15×15×15 k-mesh, spin-polarised, 4 steps): 15 s on 16 vCPUs (AMD EPYC).", "r²SCAN single point with band energies (8 atoms, 720 k-points, bands at 186 k-points, spin-polarised): 28 s on 16 vCPUs (AMD EPYC).", "r²SCAN single point with density of states (8 atoms, 245 k-points, 1,960-point k-mesh for the density of states, spin-polarised): 19 s on 16 vCPUs (AMD EPYC).", "r²SCAN+SOC single point with density of states (8 atoms, 245 k-points, 1,960-point k-mesh for the density of states): 38 s on 16 vCPUs (AMD EPYC).", "Together these used 42 vCPU-minutes."]}}